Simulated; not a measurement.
{"formula": "AgSb4Se7", "space_group": "P-3m1", "property": "Mössbauer parameters", "of": {"nucleus": "121Sb"}, "method": {"name": "r²SCAN+rVV10", "program": "dft", "known_error": "In our tests its isomer shifts missed 16 measured ones by 0.5 mm/s on average, and its quadrupole couplings missed 83 measured ones of various elements, three of them Sb's, by 10% in the median."}, "notes": ["The parameters are for atoms at rest. Velocities are for the γ ray of 37.13 keV. The coupling is eQVzz, for the ground level's tabulated quadrupole moment Q of −543 mb (Stone, IAEA, INDC(NDS)-0833, 2021). A site's number counts its element's sites in the structure's order.", "The isomer shift is against InSb, from the density at the nucleus by a straight line that is fitted to the measured shifts of 16 sites. In our tests that line put InSb itself at +0.47 mm/s, and not at zero. How well it ranks similar crystals hasn't been tested.", "Spin–orbit coupling is left out, which can move the gradients at and beside Sb. In our tests it moved some heavy elements' by next to nothing, and Bi's in Bi₂Se₃ by over half."], "caution": "Some of these results are doubtful; see the notes after them.", "structure": {"cell": {"a": 4.003, "c": 22.316}, "sites": [["Ag", "1a", 0, 0, 0], ["Sb", "2d", "1/3", "2/3", 0.148], ["Sb", "2d", "1/3", "2/3", 0.4153], ["Se", "1b", 0, 0, 0.5], ["Se", "2c", 0, 0, 0.218], ["Se", "2d", "1/3", "2/3", 0.6545], ["Se", "2d", "1/3", "2/3", 0.9313]], "relaxed_in": "r²SCAN+rVV10", "starting_structure": "a calculated one from the Alexandria database"}, "values": {"sites": {"Sb1": {"isomer_shift_mm_per_s": -5.99, "quadrupole_coupling_mm_per_s": -0.03}, "Sb2": {"isomer_shift_mm_per_s": -7.18, "quadrupole_coupling_mm_per_s": 0.27, "Vzz_1e21_V_per_m2": -0.62, "asymmetry": 0, "Vzz_axis": "along c"}}, "mean_isomer_shift_mm_per_s": -6.58}, "ground_state": {"method": "r²SCAN+rVV10", "program": "dft", "energy_above_hull_meV_per_atom": 8, "magnetic_order": "none"}, "notes_on_the_results": {"notes": ["At Sb1, a coarser mesh of k-points changes the quadrupole coupling by 0.02 mm/s.", "So its gradient, in 10²¹ V/m², isn't given as a value: Vzz = +0.075 along c and η = 0.", "At Sb2, a coarser mesh of k-points changes the quadrupole coupling by 0.02 mm/s.", "By Löwdin's projections, Sb1's valence shell holds 1.87 s and 2.50 p electrons, of which the p orbital along the axis of Vzz holds 0.83 electrons, and the two across it 0.84 each on average; Sb2's valence shell holds 1.93 s and 2.48 p electrons, of which the p orbital along the axis of Vzz holds 0.83 electrons, and the two across it 0.83 each on average. These counts move charge from anions to cations, so they compare only between sites with like neighbours, and to about 0.03 electron. In our tests an imbalance of under 0.2 electron followed the gradient poorly. In a few test crystals an s electron was worth about −19 mm/s of shift, and a p electron +1."]}, "run_times": {"this_property": ["r²SCAN+rVV10 single point with electric field gradients, 2 runs (12 atoms): 12 s (288 k-points) and 24 s (729 k-points) on 16 vCPUs (AMD EPYC).", "r²SCAN+rVV10 single point (12 atoms, 288 k-points): 17 s on 16 vCPUs (AMD EPYC).", "Together these used 14 vCPU-minutes."]}}